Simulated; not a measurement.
{"formula": "Sr3Mn2WO9", "space_group": "P-3m1", "property": "surface energy and work function", "of": {"face": "(0 1 -1 1)", "terminations": ["Sr3O3, with Mn2WO6 at 1.97 Å beneath it as cut", "Mn2WO6, with Sr3O3 at 1.97 Å beneath it as cut"]}, "method": {"name": "r²SCAN on a slab", "program": "dft", "known_error": "In our r²SCAN tests on four faces of Fe and Ni, work functions were 0.25 to 1.0 eV too low, and Fe's mean surface energy matched measurement; other magnets' are untested."}, "notes": ["The slab was started in the crystal's magnetic order, and no other was tried at the face.", "The surface stress is rough: in our test on one face of a metal, it went from 0.8 to 1.9 N/m with the mesh and the thickness.", "The moments are sizes, for each element's outermost atoms, however deep those lie. Each is within a sphere whose radius is about 0.4 of its atom's shortest bond, so a change in that bond at the face changes the value by that alone.", "The cut breaks 25.9 Sr–O (2.68 to 2.89 Å), 4.3 Mn–O (1.93 to 2.06 Å) and 2.2 W–O (1.91 Å) bonds per nm², for the two new faces together.", "The slab's two sides differ, so its energy and stress are their means, and any pair of numbers is in the order of the terminations.", "The slab's atoms weren't shaken in DFT, so any distortion that orders the orbitals at the face may have been missed. In our tests with a U on six faces whose ions have a choice of orbitals, shaking lowered two surface energies, by 12 and 23%.", "The slab is bare and stoichiometric. A learned potential (PET-OMat) chose its cut and starting positions, from which r²SCAN relaxed it, with its middle held. A reconstruction may have been missed, and no other thickness was tried.", "The values leave out spin–orbit coupling.", "The remaining notes are on the crystal's structure and ground state.", "Without a U, r²SCAN can turn an insulating oxide or halide with moments into a metal.", "r²SCAN can give a metal moments that are too large, or that the real one lacks, and can choose the wrong order."], "caution": "The crystal's structure or ground state is in some doubt; see the notes after the results.", "structure": {"cell": {"a": 5.55, "c": 6.84}, "sites": [["Sr", "1a", 0, 0, 0], ["Sr", "2d", "1/3", "2/3", 0.3144], ["Mn", "2d", "1/3", "2/3", 0.8428], ["W", "1b", 0, 0, 0.5], ["O", "3e", 0.5, 0, 0], ["O", "6i", 0.1625, 0.8375, 0.6613]], "relaxed_in": "r²SCAN", "starting_structure": "a calculated one from the Alexandria database", "slab": {"atoms": 45, "thickness_A": 11.8, "surface_cell": {"a": 5.55, "b": 8.81, "gamma": 108.4}}}, "values": {"mean_surface_energy_J_per_m2": 1.2, "work_function_eV": [1.76, 4.61], "mean_tensile_surface_stress_averaged_over_directions_N_per_m": 2.3, "outer_atoms_move_out_from_slab_middle_A": [{"Sr": -0.22, "O": -0.02}, {"Mn": 0.04, "O": {"least": -0.1, "greatest": 0.08}, "W": -0.12}], "moment_within_spheres_of_topmost_atoms_μB": [{"Mn": 3.24}, {"Mn": 3.46}], "their_moment_within_spheres_in_the_crystal_μB": [{"Mn": 3.34}, {"Mn": 3.34}]}, "ground_state": {"method": "r²SCAN", "program": "dft", "energy_above_hull_meV_per_atom": 0, "magnetic_order": "ferromagnetic", "kind_of_order_is_decided_in_this_method": false}, "notes_on_the_results": {"notes": ["In r²SCAN+U (U = 1.7 eV on Mn and 3 eV on W) the crystal is a metal. Here it's relaxed and cut without the U, since our slabs can't be started from the orbitals that it fills with one. The slab's d or f electrons may still have settled in other orbitals than the crystal's, which isn't checked directly.", "The remaining notes are on the crystal's structure and ground state.", "The magnetic order is undecided, since the lowest states are too close to rank with confidence.", "The Mn ions lie on a symmetry axis and, by a rough count from the net moment, may have their d level partly filled, and no run started from a Jahn–Teller distortion that alternates from ion to ion. So r²SCAN could have missed a gap that needs such a distortion, or an order of the orbitals or charges."]}, "run_times": {"this_property": ["The learned potential PET-OMat, first guess at the structure, which DFT may not use (15 atoms): 9 s on 4 vCPUs (AMD EPYC).", "The learned potential PET-OMat, screening and relaxations of candidate slabs, 3 runs (at most 96 atoms): from 61 s (1 face) to 6.5 min (12 faces) on 16 vCPUs (AMD EPYC), summing to 12 min.", "r²SCAN relaxation in a fixed cell, 4 runs (spin-polarised, cell with vacuum): from 4.4 min (30 atoms, 49 k-points, 7 steps) to 36 min (60 atoms, 28 k-points, 8 steps) on 16 vCPUs, summing to 91 min.", "r²SCAN single point, 8 runs (spin-polarised): from 44 s (15 atoms, 10×10×10 k-mesh) to 16 min (60 atoms, 60 k-points, cell with vacuum) on 16 vCPUs, summing to 52 min.", "r²SCAN single point with band energies (60 atoms, 60 k-points, bands at 18 k-points, spin-polarised, cell with vacuum): 18 min on 16 vCPUs (AMD EPYC).", "Together these used 46 vCPU-hours.", "These runs were for 4 cuts of its faces together."]}}